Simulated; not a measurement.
{"formula": "Y2MgS4", "space_group": "Fd-3m", "property": "point defect", "of": {"defect": "S vacancy"}, "method": {"name": "r²SCAN supercell at one k-point, searched from several starting structures in PBEsol, corrected for its size, and set against HSE06's band edges", "program": "VASP 6.6.1, with our DFT code for the band edges and the permittivity, and pydefect 0.10.1 for the correction", "known_error": "Seven anion vacancies' levels were 0.6 eV from measured ones on average; formation energies were 0.5 eV off for Schottky and Frenkel pairs, nearly all in halides, and a like calculation of neutral oxygen vacancies was 0.8 eV off."}, "notes": ["Charges from +2 to 0 were calculated, in a supercell of 56 atoms whose images lie 11.1 Å apart. There, at one mean-value k-point, away from Γ, VASP relaxed seven defect structures with PBEsol, and then, with r²SCAN, the best at each charge that the defect held. A relaxation stops, often at its first step in the second functional, once it is predicted to gain under 4 meV more in the first or 8 meV in the second, and that gain is counted. One that runs out of steps may have up to 50 meV left. The size correction (after Kumagai and Oba) uses a static permittivity of 11.8.", "The remaining notes are on the crystal's structure and ground state.", "The gap in r²SCAN is typically 20 to 30% too narrow, by our tests."], "caution": "Some of these results are doubtful; see the notes after them.", "structure": {"origin_choice": 2, "cell": {"a": 11.141}, "sites": [["Y", "16c", 0, 0, 0], ["Mg", "8b", 0.375, 0.375, 0.375], ["S", "32e", 0.2456, 0.2456, 0.2456]], "relaxed_in": "r²SCAN", "starting_structure": "a calculated one from the Materials Project"}, "values": {"host_band_gap_eV": 2.78, "stable_charges": [2, 1, 0], "further_charges_may_be_stable": true, "transition_levels": [{"charges": "+2/+1", "above_valence_band_eV": 2.2, "below_conduction_band_eV": 0.58}, {"charges": "+1/0", "above_valence_band_eV": 2.72, "below_conduction_band_eV": 0.06}], "formation_energy_with_fermi_level_at_valence_band_top_eV": {"+2": -2.63, "+1": -0.43, "0": 2.29}, "formation_energy_with_fermi_level_in_mid_gap_eV": 0.15, "growth_for_these_energies": {"favours_the_defect": "most", "chemical_potentials_from_elements_at_0_K_eV": {"S": -2.69}, "in_equilibrium_with": ["the phases into which the crystal would decompose, in its place", "solid Y₂S₃ (structure by analogy)", "solid Y₃S₄ (structure by analogy)"]}, "opposite_growth": {"chemical_potentials_from_elements_at_0_K_eV": {"S": 0.0}, "in_equilibrium_with": ["the phases into which the crystal would decompose, in its place", "elemental S"], "adds_to_formation_energy_eV": 2.69}, "unpaired_electrons": {"+2": 0, "+1": 1, "0": 0}, "capture_of_a_carrier": {"charge_before": 1, "captures": "hole", "zero_phonon_line_eV": 2.2, "relaxation_energy_eV": 0.88, "mean_phonon_energy_meV": 26, "huang_rhys_factor": 34.1, "classical_barrier_to_nonradiative_capture_eV": 0.5, "emission_peak_if_radiative_eV": 1.32, "emission_width_at_300_K_eV": 0.52}}, "ground_state": {"method": "r²SCAN", "program": "our DFT code", "energy_above_hull_meV_per_atom": 11, "magnetic_order": "none"}, "notes_on_the_results": {"notes": ["Aligned by the mean electrostatic potential, HSE06's valence-band top lies 0.40 eV below r²SCAN's, and its conduction-band bottom 0.10 eV above r²SCAN's, whose gap is 2.28 eV with the supercell's settings. Unless it is said below, a deep level stays put while those edges move, so its depth changes by that edge's shift.", "At a charge of +2, one Mg atom nearby moves 1.3 Å away from the site, and then has 3 S at 2.42 Å. At a charge of +1, with one unpaired electron and 85% of the atoms' spin on three Y, one Mg atom nearby moves 1.0 Å away from the site, and then has 3 S at 2.40 Å. At a charge of 0, its nearest Mg (at first 2.50 Å away) moves about 0.4 Å inwards, and its 3 nearest Y (at first 2.74 Å away) move by under 0.05 Å on average.", "These energies put the crystal 11 meV per atom above its competing phases of other formulas, which is within the functional's error, so it is taken as level with them, which narrows the chemical potentials' range or fixes them.", "At a charge of +1 the defect can capture a hole from the valence-band top, which frees 2.20 eV. The atoms then move, by 4.9 amu^½ Å in mass-weighted distance, and give 0.88 eV to phonons, so the emission peaks at 1.32 eV. Of that relaxation, 0.24 eV is the correction for the cell's size, mostly for the ions' polarisation beyond it. The motion and its forces are only those within the cell. By the forces that set off that motion, the phonons' mean energy is 26 meV, and so the Huang–Rhys factor is 34. That makes the band 0.35 eV wide at half its height in the cold, and 0.52 eV at 300 K. The two states' parabolas cross 0.50 eV up, which is the classical barrier to capture without light. Any error in HSE06's gap passes into these energies. Stiff modes rule the phonons' mean energy, so the Huang–Rhys factor is a lower bound. In our tests in GaN, this method's emission peaks were 0.15 to 0.9 eV too low.", "No run was made at a negative charge, since the search stops where PBEsol shows no level of the defect's own for more electrons, so such a state isn't ruled out.", "With the Fermi level less than 1.32 eV above the valence-band top its energy is below zero, so it would form until it had pushed the Fermi level back.", "Only the nearest neighbours are listed, so longer bonds may be left out. HSE06 often makes so wide a gap too narrow, by a few tenths of an eV or, in the widest, by over 2 eV, so levels may lie further from one edge or both than is given, and one just inside the true gap may be missed. The edges' error also passes into the formation energies of charged states, and of those with a shallow or localised carrier."]}, "run_times": {"this_property": ["Our DFT code, r²SCAN single point (14 atoms, 3×3×3 k-mesh): 5 s on 4 vCPUs (Intel Xeon).", "Our DFT code, HSE06 single point (14 atoms, 3×3×3 k-mesh): 12 s on 16 vCPUs (AMD EPYC).", "Our DFT code, r²SCAN single point with band energies (14 atoms, 4×4×4 k-mesh, bands at 4 k-points): 7 s on 4 vCPUs (Intel Xeon).", "Our DFT code, r²SCAN DFPT Γ-point phonons, permittivity and Born charges with their ground state (14 atoms, 4×4×4 k-mesh, further k-points of its own for the field's response): 35 s on 16 vCPUs (AMD EPYC).", "pydefect, finite-size charge corrections, 8 runs: 2 to 4 s each on 4 vCPUs (AMD EPYC), summing to 19 s.", "Its runs, timed or not, include those on the perfect crystal, and any on an element, but not those behind its hull of competing phases."]}}